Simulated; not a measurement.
{"series": "Binding of C₂H₈N₂, to give Au(III) with n × ethylenediamine, at a net charge of +3", "what_changes": "the number of ligands, n", "about": "These values are gathered from the members' own records, and the series may have further members that aren't given here. A pair of members is compared in the methods that have both. The methods disagree on it if two put it in opposite orders, each by more than any stated margin, and it's otherwise too close to tell if one is within that margin. Signs are counted likewise. A percentage is null where the mean size is within the margin. Agreement between methods doesn't show that they're right.", "quantities": [{"quantity": "log₁₀ K of binding, with 12 outer waters", "methods_and_checks": ["Single points in def2-TZVPD and SMD water, with any CCSD(T) in a local approximation (DLPNO) and near its basis limit, on B3LYP-D4's structures and vibrations of the lowest forms that a learned potential proposed, at 25 °C. Any CCSD(T) has ωB97M-V's outer waters. All methods share their arrangements, which scatter by about 6 kJ/mol a solute, so small differences between members may be chance. Against 553 binding constants that were measured, or follow from measured constants, ωB97M-V's values with 12 outer waters were 2.5 powers of ten off on average (50% of their mean size), with a mean error of +1.8. The other methods' average misses were: PBE0-D3(BJ) 3.3, r²SCAN-D4 2.9, CCSD(T) 2.5 (on 131). Between like-charged cases that differ only in the ion or the ligand, the 2741 changes were off by 67% of their measured mean size, and 92% of the 1754 of a power of ten or more had the right sign. Within one oxidation state, the 2708 changes were off by 67% of their measured mean size, and 92% of the 1736 of a power of ten or more had the right sign. The check of ωB97M-V, whose marks were 2 powers of ten, 50% and 85%, was missed."], "members": [{"member": "n = 1", "note": "[Au(H₂O)₄]³⁺ + C₂H₈N₂ ⇌ [Au(C₂H₈N₂)(H₂O)₂]³⁺ + 2 H₂O. Its record lists a doubt.", "ωB97M-V": 31.8, "PBE0-D3(BJ)": 30.8, "r²SCAN-D4": 28.1, "CCSD(T)": 36.0}, {"member": "n = 2", "note": "[Au(C₂H₈N₂)(H₂O)₂]³⁺ + C₂H₈N₂ ⇌ [Au(C₂H₈N₂)₂]³⁺ + 2 H₂O. Its record lists a doubt.", "ωB97M-V": 26.7, "PBE0-D3(BJ)": 28.3, "r²SCAN-D4": 24.3, "CCSD(T)": 29.9}], "agreement": {"margin": 0.5, "all methods": {"on_each_member's_sign": {"agree": 2, "disagree": 0}, "on_each_pair's_order": {"agree": 1, "disagree": 0}}, "PBE0-D3(BJ) against ωB97M-V": {"on_each_member's_sign": {"agree": 2, "disagree": 0}, "on_each_pair's_order": {"agree": 1, "disagree": 0}, "mean_difference": 0.3, "mean_absolute_difference_as_percent_of_the_mean_size": 4.4, "mean_absolute_difference_in_changes_between_members_as_percent_of_their_mean_size": 51.0}, "r²SCAN-D4 against ωB97M-V": {"on_each_member's_sign": {"agree": 2, "disagree": 0}, "on_each_pair's_order": {"agree": 1, "disagree": 0}, "mean_difference": -3.05, "mean_absolute_difference_as_percent_of_the_mean_size": 10.4, "mean_absolute_difference_in_changes_between_members_as_percent_of_their_mean_size": 25.5}, "CCSD(T) against ωB97M-V": {"on_each_member's_sign": {"agree": 2, "disagree": 0}, "on_each_pair's_order": {"agree": 1, "disagree": 0}, "mean_difference": 3.7, "mean_absolute_difference_as_percent_of_the_mean_size": 12.6, "mean_absolute_difference_in_changes_between_members_as_percent_of_their_mean_size": 19.6}}}, {"quantity": "log₁₀ K of binding, with no outer waters", "methods_and_checks": ["Single points in def2-TZVPD and SMD water, with any CCSD(T) in a local approximation (DLPNO) and near its basis limit, on B3LYP-D4's structures and vibrations of the lowest forms that a learned potential proposed, at 25 °C. Each species' form was chosen by ωB97M-V, allowing for outer waters, and so needn't be its lowest without them, or in another method. Against 553 binding constants that were measured, or follow from measured constants, ωB97M-V's values with no outer waters were 9.3 powers of ten off on average (185% of their mean size), with a mean error of +9.3. The other methods' average misses were: PBE0-D3(BJ) 10.0, r²SCAN-D4 10.1, LC-ωPBE-D3(BJ) 10.4, CCSD(T) 9.1 (on 188). Between like-charged cases that differ only in the ion or the ligand, the 2741 changes were off by 121% of their measured mean size, and 93% of the 1754 of a power of ten or more had the right sign. Within one oxidation state, the 2708 changes were off by 120% of their measured mean size, and 93% of the 1736 of a power of ten or more had the right sign. The check of ωB97M-V, whose marks were 2 powers of ten, 50% and 85%, was missed."], "members": [{"member": "n = 1", "note": "[Au(H₂O)₄]³⁺ + C₂H₈N₂ ⇌ [Au(C₂H₈N₂)(H₂O)₂]³⁺ + 2 H₂O. Its record lists a doubt.", "ωB97M-V": 47.8, "PBE0-D3(BJ)": 50.0, "r²SCAN-D4": 48.4, "LC-ωPBE-D3(BJ)": 50.0, "CCSD(T)": 52.0}, {"member": "n = 2", "note": "[Au(C₂H₈N₂)(H₂O)₂]³⁺ + C₂H₈N₂ ⇌ [Au(C₂H₈N₂)₂]³⁺ + 2 H₂O. Its record lists a doubt.", "ωB97M-V": 37.6, "PBE0-D3(BJ)": 39.8, "r²SCAN-D4": 38.1, "LC-ωPBE-D3(BJ)": 40.4, "CCSD(T)": 40.8}], "agreement": {"margin": 0.5, "all methods": {"on_each_member's_sign": {"agree": 2, "disagree": 0}, "on_each_pair's_order": {"agree": 1, "disagree": 0}}, "PBE0-D3(BJ) against ωB97M-V": {"on_each_member's_sign": {"agree": 2, "disagree": 0}, "on_each_pair's_order": {"agree": 1, "disagree": 0}, "mean_difference": 2.2, "mean_absolute_difference_as_percent_of_the_mean_size": 5.2, "mean_absolute_difference_in_changes_between_members_as_percent_of_their_mean_size": 0.0}, "r²SCAN-D4 against ωB97M-V": {"on_each_member's_sign": {"agree": 2, "disagree": 0}, "on_each_pair's_order": {"agree": 1, "disagree": 0}, "mean_difference": 0.55, "mean_absolute_difference_as_percent_of_the_mean_size": 1.3, "mean_absolute_difference_in_changes_between_members_as_percent_of_their_mean_size": 1.0}, "LC-ωPBE-D3(BJ) against ωB97M-V": {"on_each_member's_sign": {"agree": 2, "disagree": 0}, "on_each_pair's_order": {"agree": 1, "disagree": 0}, "mean_difference": 2.5, "mean_absolute_difference_as_percent_of_the_mean_size": 5.9, "mean_absolute_difference_in_changes_between_members_as_percent_of_their_mean_size": 5.9}, "CCSD(T) against ωB97M-V": {"on_each_member's_sign": {"agree": 2, "disagree": 0}, "on_each_pair's_order": {"agree": 1, "disagree": 0}, "mean_difference": 3.7, "mean_absolute_difference_as_percent_of_the_mean_size": 8.7, "mean_absolute_difference_in_changes_between_members_as_percent_of_their_mean_size": 9.8}}}, {"quantity": "the product's shortest bond from the centre to that ligand, in Å", "methods_and_checks": ["B3LYP-D4 in C-PCM water, with no outer waters. Each species' form was chosen by ωB97M-V, allowing for outer waters, and so needn't be its lowest without them, or in another method."], "members": [{"member": "n = 1", "note": "In [Au(C₂H₈N₂)(H₂O)₂]³⁺.", "B3LYP-D4": 2.023}, {"member": "n = 2", "note": "In [Au(C₂H₈N₂)₂]³⁺.", "B3LYP-D4": 2.062}]}]}